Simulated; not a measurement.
{"formula": "Hg3VSe2F6", "space_group": "C2/m", "property": "relaxed structure and formation energy", "method": {"name": "r²SCAN+U+rVV10 (U = 1 eV on V)", "program": "dft", "known_error": "On oxides and halides with a U in our tests, it missed measured formation enthalpies by 0.03 eV per atom and volumes by 2% on average; but in 131 F-rich crystals, r²SCAN+rVV10, mostly without a U, made every volume smaller than the measured one, by 6% on average. Its competing phases and elements may have used any of our builds. Put on one zero, their energies agreed within 0.13 meV per atom in nine of ten, but about one magnetic run in fifty ended in another state."}, "notes": ["A learned potential took the relaxation's first steps, and DFT finished it. No distortion of lower symmetry was looked for, except any that an order of spins or orbitals brings, so the crystal may be unstable against one.", "The values with spin–orbit coupling rest on a further run, with no atom moved and the spins started along c. All the others leave it out.", "The hull is built from a list of measured and predicted phases of these elements, in the same method. Most of those were relaxed by a learned potential and then loosely by DFT, which in a few left the potential's cell as it was.", "The energies of the metals with a U, and of O₂, F₂ and Cl₂, each have a shift that is fitted to measured formation enthalpies.", "In our tests on fluorides of Cr and Co, the method favoured the metal's higher valence by about 0.2 eV per metal atom, which bears on the energy above the hull.", "A label such as Hg1 counts that element's sites, in the structure's order.", "In our tests on five chlorides and bromides, the gap in r²SCAN with a U was up to 1.5 eV too narrow. We have tested no fluoride, whose gap may be several eV too narrow.", "r²SCAN+U+rVV10 can choose the wrong magnetic order, or give one to a crystal that really has none.", "A U can give moments to a compound with one d electron that really has none, as it does the metal SrVO₃, and VO₂, whose ions really pair.", "With a U, an order of the d orbitals can distort a crystal far more than it really does."], "caution": "Some of these results are doubtful; see the notes after them.", "values": {"formation_energy_eV_per_atom": -1.888, "energy_above_hull_meV_per_atom": 0, "band_gap_eV": 1.36, "gap_is_direct": true, "least_direct_gap_eV": 1.36, "density_g_per_cm3": 7.42, "volume_Å3_per_atom": 17.24, "magnetic_order": "ferromagnetic", "kind_of_order_is_decided_in_this_method": false, "net_moment_μB_per_formula_unit": 1.0, "formation_energy_with_spin_orbit_eV_per_atom": -1.885, "band_gap_with_spin_orbit_eV": 1.36, "dimensions_of_bonding": 3, "is_polar": false, "nearest_neighbours_Å": {"V–F": 1.84, "Hg–Se": 2.49}, "neighbours": {"Hg1": "2 Se at 2.49 Å and 4 F at 2.72 Å", "Hg2": "2 Se at 2.50 Å and 4 F (2 at 2.68 and 2 at 2.73 Å)", "V": "6 F (4 at 1.84 and 2 at 1.88 Å) [VF₆ octahedron]", "Se": "3 Hg (1 at 2.49 and 2 at 2.50 Å)", "F1": "1 V at 1.88 Å and 2 Hg at 2.68 Å", "F2": "1 V at 1.84 Å and 2 Hg at 2.72 and 2.73 Å"}, "shortest_distances_of_other_pairs_Å": {"Hg–Hg": 3.57}, "lowest_mixture_of_other_formulas": [{"formula": "Hg3Se2F2", "space_group": "I2_13", "share_of_atoms": 0.528, "formation_energy_eV_per_atom": -0.902, "structure_is_from": "the Materials Project"}, {"formula": "VF3", "space_group": "R-3c", "share_of_atoms": 0.286, "formation_energy_eV_per_atom": -3.189}, {"formula": "Hg2VF6", "space_group": "P-1", "share_of_atoms": 0.107, "formation_energy_eV_per_atom": -2.295, "structure_is_from": "our own calculations"}, {"formula": "SeF4", "space_group": "P2_12_12_1", "share_of_atoms": 0.079, "formation_energy_eV_per_atom": -1.811, "structure_is_from": "the Materials Project"}], "energy_above_that_mixture_meV_per_atom": -111}, "structure": {"cell": {"a": 12.341, "b": 7.207, "c": 4.651, "beta": 90.42}, "sites": [["Hg", "2a", 0, 0, 0], ["Hg", "4e", 0.25, 0.25, 0], ["V", "2d", 0, 0.5, 0.5], ["Se", "4i", 0.1666, 0, 0.6997], ["F", "4i", 0.3732, 0, 0.2751], ["F", "8j", 0.0604, 0.3146, 0.2806]], "relaxed_in": "r²SCAN+U+rVV10 (U = 1 eV on V)", "before_relaxation": {"source": "a calculated one, made by putting other elements into a structure from the Materials Project or the Crystallography Open Database and relaxing it with the learned potential PET-OMat", "space_group": "P-3m1", "cell": {"a": 7.694, "c": 5.03}, "sites": [["Hg", "3e", 0.5, 0, 0], ["V", "1b", 0, 0, 0.5], ["Se", "2d", "1/3", "2/3", 0.2283], ["F", "6i", 0.1176, 0.8824, 0.2866]]}}, "notes_on_the_results": {"notes": ["The lowest orders that were compared lie within 1 meV per magnetic atom of each other, so in this method the crystal would order only below about 10 K, if at all, unless other pairs of spins couple more strongly.", "The crystal's relaxation moved far from the starting structure.", "The crystal's relaxation began in space group P-3m1 with 12 atoms in the primitive cell, and didn't keep that symmetry.", "Through its 2 Se and 4 F, each Hg shares edges with 4 Hg, and corners with 4 V. Through its 6 F, V shares corners with 12 Hg.", "The formation energy is relative to solid Hg, V's fitted energy, trigonal Se and F₂'s fitted energy.", "Another structure of this formula, one from Alexandria in space group C2/m too but with its atoms arranged differently, lies 38 meV per atom above the crystal.", "The magnetic order is undecided, since the lowest states are too close to rank with confidence.", "The gap depends on the order: in r²SCAN+U+rVV10 and on the same k-points, another state, with opposed spins and no net moment, has a gap that is 0.07 eV wider.", "Occupations of the d shells' natural orbitals, out of 1 for each spin, with U = 1 eV on V: V, majority 0.98, 0.30, 0.28, 0.19, 0.18 and minority 0.27, 0.26, 0.16 × 2, 0.12.", "The electrons with a U may settle in several states, and this is the lowest that a search found in this cell. The orbitals with a U have less symmetry than the starting structure, and the atoms were free to follow.", "The band gap is direct, at the zone-boundary point k = (1, 0, −0.5). Both edges of the gap belong to the majority spin. Here k is in the reciprocal axes of the conventional cell."]}, "run_times": {"relaxation_and_ground_state": ["r²SCAN+U+rVV10 single point, 13 runs (12 atoms): from 7 s (36 k-points, light settings) to 18 s (36 k-points, spin-polarised) on 4 vCPUs (AMD EPYC), summing to 2.7 min.", "r²SCAN+U+rVV10 single point, 8 runs (24 atoms, spin-polarised, light settings): from 8 s (18 k-points) to 32 s (36 k-points) on 16 vCPUs (AMD EPYC), summing to 2.2 min.", "r²SCAN+U+rVV10 search for the lowest filling of the orbitals, 3 runs (12 atoms, spin-polarised, light settings): from 23 s (12 k-points) to 2.7 min (9 k-points) on 4 vCPUs (AMD EPYC), summing to 3.8 min.", "r²SCAN+U+rVV10 relaxation, 7 runs (spin-polarised): from 10 s (12 atoms, 48 k-points, 2 steps) to 56 s (24 atoms, 128 k-points, 2 steps) on 16 vCPUs (AMD EPYC), summing to 3.1 min.", "r²SCAN+U+rVV10 single point with band energies, 3 runs (12 atoms, 256 k-points, spin-polarised): from 18 s (bands at 8 k-points) to 23 s (bands at 93 k-points) on 16 vCPUs (AMD EPYC), summing to 61 s.", "r²SCAN+U+rVV10 single point with band energies (12 atoms, 36 k-points, bands at 15 k-points, spin-polarised): 15 s on 4 vCPUs (AMD EPYC).", "r²SCAN+U+rVV10+SOC single point with band energies (12 atoms, 36 k-points, bands at 15 k-points): 17 s on 16 vCPUs (AMD EPYC).", "Together these used 2.2 vCPU-hours."]}}